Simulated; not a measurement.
{"formula": "Hf3TiO8", "space_group": "P-1", "property": "point defect", "of": {"defect": "Nb on Ti's site"}, "method": {"name": "HSE06 supercell at one k-point, with the atoms relaxed from where r²SCAN left them after a search in PBEsol, and corrected for its size, with r²SCAN's changes of energy in a larger supercell of 192 atoms", "program": "VASP 6.6.1, with our DFT code for the band gap and the permittivities, and pydefect 0.10.1 for the correction", "known_error": "Twenty donors' levels were 0.13 eV from measured ones on average, but the eight deeper than 0.1 eV were 0.3 off and the worst 1.2; those tests had no larger supercell and no relaxation in the hybrid."}, "notes": ["Charges from +1 to −1 were calculated, in a supercell of 96 atoms whose images lie 10.5 Å apart. There, at one mean-value k-point, away from Γ, VASP relaxed 18 defect structures with PBEsol, and then, with r²SCAN, the best at each charge that the defect held. A relaxation stops, often at its first step in the second functional, once it is predicted to gain under 4 meV more in the first or 8 meV in the second, and that gain is counted. One that runs out of steps may have up to 50 meV left. The size correction (after Kumagai and Oba) uses a static permittivity of 18 to 30 by axis.", "Only the nearest neighbours are listed, so longer bonds may be left out.", "In such a compound of Ti, HSE06's gap may be too wide as well as too narrow, and the levels' depths err with it.", "The remaining notes are on the crystal's structure and ground state.", "In a wide-gap oxide of Ti, V, Nb, Ta, Mo or W, the gap in r²SCAN is typically 0 to 15% below the measured edge of absorption, by our tests."], "structure": {"cell": {"a": 5.044, "b": 5.26, "c": 10.203, "alpha": 90.66, "beta": 90.83, "gamma": 99.17}, "sites": [["Hf", "2i", 0.2154, 0.2859, 0.4804], ["Hf", "2i", 0.2183, 0.2916, 0.9786], ["Hf", "2i", 0.2201, 0.794, 0.7704], ["Ti", "2i", 0.2484, 0.7938, 0.2731], ["O", "2i", 0.0391, 0.0346, 0.6243], ["O", "2i", 0.0505, 0.0217, 0.1219], ["O", "2i", 0.0613, 0.533, 0.6248], ["O", "2i", 0.0633, 0.5293, 0.1342], ["O", "2i", 0.4273, 0.6471, 0.407], ["O", "2i", 0.426, 0.6567, 0.9168], ["O", "2i", 0.4337, 0.137, 0.3383], ["O", "2i", 0.4449, 0.16, 0.8323]], "relaxed_in": "r²SCAN", "starting_structure": "an ordered model of a disordered alloy, made by putting other elements into a structure from the Materials Project or the Crystallography Open Database and relaxing it with the learned potential PET-OMat"}, "values": {"host_band_gap_eV": 4.67, "stable_charges": [1, 0], "further_charges_may_be_stable": true, "transition_levels": [{"charges": "+1/0", "above_valence_band_eV": 3.6, "below_conduction_band_eV": 1.07}], "capture_of_a_carrier": {"charge_before": 0, "captures": "hole", "zero_phonon_line_eV": 3.6, "relaxation_energy_eV": 0.87, "mean_phonon_energy_meV": 83, "huang_rhys_factor": 10.5, "classical_barrier_to_nonradiative_capture_eV": 2.13, "emission_peak_if_radiative_eV": 2.73, "emission_width_at_300_K_eV": 0.66}}, "ground_state": {"method": "r²SCAN", "program": "our DFT code", "energy_above_hull_meV_per_atom": 27, "magnetic_order": "none"}, "notes_on_the_results": {"notes": ["VASP then relaxed the perfect cell and three of the defect's structures in HSE06, on the same lattice. The perfect cell's atoms moved by up to 0.02 Å, which gained 0.06 eV, and the defect's structures were given the same moves beforehand. The valence-band top is the perfect cell's highest level, moved by r²SCAN's step from its k-point to the true top. The gap of 4.67 eV is HSE06's by our DFT code on r²SCAN's structure, plus the 0.08 eV by which relaxing widened it at the cell's k-point. These values leave out spin–orbit coupling, which hardly changes the ground state's gap.", "With r²SCAN, VASP also relaxed the states that are stable or nearly so in a larger supercell, of 192 atoms whose images lie 13.4 Å apart, and corrected them likewise. That changed their energies by +0.02 eV at +1 and 0.00 eV at 0. HSE06 wasn't run in that cell, and its energies at those charges are given the same changes.", "As the Fermi level rises through the gap, the defect's charge goes from +1 to 0. (+1/0) lies 3.60 eV above the valence-band top and 1.07 eV below the conduction-band bottom. No negative state was found to be stable in the gap.", "Counting from the valence-band top, the study from r²SCAN's energies, in HSE06's gap of 4.59 eV on r²SCAN's structure, has (+1/0) at 3.66 eV.", "At a charge of +1, it has 7 O at 1.92 to 2.25 Å, where Ti had 7 O at 1.86 to 2.41 Å. At a charge of 0, with one unpaired electron and 92% of the atoms' spin on one Nb, it has 7 O at 2.00 to 2.27 Å, where Ti had 7 O at 1.86 to 2.41 Å.", "At a charge of −1 the run of a structure that isn't among the stable ones in r²SCAN didn't finish soundly, and is left out.", "The defect's own relaxation in HSE06 gained 0.01 eV at +1 and 0.03 eV at 0.", "At a charge of 0 the defect can capture a hole from the valence-band top, which frees 3.60 eV. The atoms then move, by 1.3 amu^½ Å in mass-weighted distance, and give 0.87 eV to phonons, so the emission peaks at 2.73 eV. Of that relaxation, 0.31 eV is the correction for the cell's size, mostly for the ions' polarisation beyond it. The motion and its forces are only those within the cell. By the forces that set off that motion, the phonons' mean energy is 83 meV, and so the Huang–Rhys factor is 11. That makes the band 0.63 eV wide at half its height in the cold, and 0.66 eV at 300 K. The two states' parabolas cross 2.1 eV up, which is the classical barrier to capture without light. Any error in HSE06's gap passes into these energies. Stiff modes rule the phonons' mean energy, so the Huang–Rhys factor is a lower bound. This isn't the light of a transition within Nb's own d or f shells, which wasn't calculated. In our one test, HSE06 put the emission of C in GaN 0.6 eV too low.", "Where Nb has a partly filled d or f shell, its levels are less sure, since its starting structures and spins come from semilocal functionals, and a hybrid too can misplace such a shell. At a charge of −1 the extra electrons spread widely from each of the search's usual starting structures that settled in PBEsol, whose conduction band lies too low. A DX centre isn't ruled out."]}, "run_times": {"this_property": ["Our DFT code, r²SCAN single point (24 atoms, 40 k-points): 21 s on 4 vCPUs (Intel Xeon 6975P-C).", "Our DFT code, HSE06 single point with band energies (24 atoms, 18 k-points, bands at 7 k-points): 2.8 min on 16 vCPUs (AMD EPYC).", "Our DFT code, r²SCAN single point with band energies (24 atoms, 72 k-points, bands at 4 k-points): 32 s on 4 vCPUs (Intel Xeon 6975P-C).", "Our DFT code, r²SCAN DFPT Γ-point phonons, permittivity and Born charges with their ground state (24 atoms, 40 k-points, further k-points of its own for the field's response): 3.3 min on 16 vCPUs (Intel Xeon).", "pydefect, finite-size charge corrections, 22 runs: 2 to 4 s each on 4 vCPUs, summing to 50 s.", "Its runs, timed or not, include those on the perfect crystal, and the semilocal search for the defect's structures."]}}